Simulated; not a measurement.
{"material": "amorphous Sb₃₅Ag₁₅Se₅₀", "nominal_atomic_percent": {"Ag": 15.0, "Sb": 35.0, "Se": 50.0}, "how_its_cells_were_made": "The learned potential PET-MAD-S 1.6 cooled 6 melts of about 100 atoms (starting temperature 1100 K) at 8.6 to 8.9 K/ps, under 1 GPa and with its pressure corrected to DFT's, to 45% of their starting temperature, and then to 300 K in a few ps. VASP, in r²SCAN+rVV10 without spin, then relaxed each glass's atoms and volume at 0 K. The melts were cooled under a load, which was chosen to bring six trial glasses near their measured densities. So fast a quench leaves more disorder than a real glass has, and the composition may really crystallise or unmix.", "cell": "Number 4 of 6. One cell's values scatter about the glass's.", "atoms_in_the_cell": {"Ag": 15, "Sb": 35, "Se": 50}, "structure": {"method": "A learned potential's quench, last relaxed in r²SCAN+rVV10 by our DFT code.", "cubic_cell_side_angstrom": 14.1, "positions_angstrom": {"Ag": [[5.53, 0.85, 5.52], [5.53, 10.91, 5.33], [5.66, 3.59, 9.02], [10.02, 7.05, 1.68], [9.85, 5.2, 10.71], [1.93, 3.64, 4.24], [9.46, 3.21, 0.46], [4.9, 11.63, 11.75], [2.11, 4.14, 7.14], [8.34, 2.75, 9.8], [3.09, 4.66, 12.24], [13.52, 9.97, 8.9], [0.31, 0.55, 2.6], [9.12, 2.29, 6.12], [7.16, 8.46, 4.2]], "Sb": [[4.14, 0.48, 9.14], [1.73, 0.37, 5.85], [9.93, 10.1, 0.17], [11.79, 3.87, 6.21], [11.96, 0.58, 8.7], [8.17, 4.89, 6.31], [12.89, 13.41, 12.62], [2.16, 11.08, 2.78], [5.7, 9.27, 0.46], [7.1, 8.07, 10.8], [13.26, 8.44, 1.22], [6.1, 13.25, 1.51], [2.88, 7.66, 5.18], [5.67, 2.82, 2.66], [12.88, 8.03, 12.41], [2.34, 8.07, 10.73], [9.74, 12.58, 2.8], [7.99, 13.09, 7.93], [6.77, 5.44, 13.87], [2.99, 6.76, 1.19], [4.28, 13.34, 3.7], [11.8, 7.82, 4.93], [11.38, 1.16, 0.26], [2.51, 11.22, 8.59], [9.44, 12.62, 10.53], [8.57, 9.07, 6.94], [10.51, 6.37, 7.08], [13.41, 6.2, 9.01], [13.3, 3.54, 11.63], [5.28, 5.93, 5.77], [5.75, 1.38, 12.68], [13.19, 4.87, 1.58], [12.86, 11.62, 5.15], [9.54, 2.63, 3.3], [2.71, 0.16, 13.88]], "Se": [[1.65, 6.17, 3.43], [13.98, 5.4, 6.57], [2.48, 12.97, 10.51], [4.21, 9.7, 9.97], [0.49, 9.82, 11.48], [4.41, 4.18, 0.84], [0.08, 1.11, 11.19], [0.03, 2.0, 4.79], [1.31, 7.98, 8.35], [4.12, 5.48, 7.99], [7.73, 3.03, 12.52], [9.8, 8.73, 3.59], [1.11, 4.62, 10.19], [13.66, 2.49, 0.69], [8.79, 6.83, 12.34], [11.35, 4.68, 3.73], [11.69, 0.29, 2.7], [7.19, 10.08, 12.55], [4.95, 6.69, 12.5], [6.96, 1.56, 7.58], [9.42, 12.74, 0.15], [7.02, 7.45, 1.71], [7.67, 4.52, 3.06], [14.06, 12.92, 7.07], [11.81, 9.84, 6.76], [6.46, 13.65, 11.01], [10.2, 1.08, 10.63], [4.45, 3.33, 4.9], [11.06, 9.81, 11.97], [0.56, 12.95, 0.44], [8.16, 11.33, 5.71], [4.15, 2.61, 10.97], [8.81, 9.7, 9.43], [6.94, 10.88, 2.18], [12.27, 10.81, 1.3], [1.19, 5.73, 13.76], [6.02, 8.49, 6.64], [4.25, 12.46, 7.16], [10.2, 14.05, 6.79], [1.93, 1.69, 8.05], [11.71, 3.92, 9.57], [0.79, 10.05, 4.79], [11.1, 5.36, 0.12], [11.95, 12.25, 9.62], [7.88, 0.15, 3.51], [2.99, 1.07, 2.25], [4.08, 9.4, 3.58], [1.63, 9.19, 0.82], [7.78, 5.21, 8.88], [3.97, 12.02, 0.13]]}}, "density": {"method": "The volume that VASP's r²SCAN+rVV10 gave after the learned potential's quench.", "known_error": "It was about 4% under the measured density in 32 chalcogenide glasses and films.", "g_per_cm3": 5.82}, "thermal_conductivity": {"method": "Calculated by the harmonic theory of Allen and Feldman, in r²SCAN+rVV10 without spin, by our plane-wave PAW DFT code. That relaxed the cell's atoms again at its volume, to 0.003 eV/Å, and found its force constants by perturbation theory, at 420 eV and Γ. They were interpolated to 4×4×4 wavevectors. The long-ranged forces of the Born charges are left out in this cell, where the filled and empty levels at that k-point, which may be a defect's, lie within 0.5 eV, and the levels there are smeared by 0.05 eV. A mode's diffusivity sums its couplings to the others by the heat flux, and we gave that sum's delta function a Gaussian's standard deviation of 0.32 meV, which is four spacings of the lower half of the modes. The modes have Bose–Einstein statistics, and the structure is frozen at every temperature. Anharmonicity, the long free paths of sound waves, any electrons' heat and a film's interfaces are left out.", "known_error": "It usually reads low, and it failed its check on changes. For about 35 chalcogenide glasses and films at room temperature, it gave a median of about 0.75 of the measured value, and 0.6 to 1.15 for eight in ten. Most bulk selenides read about 0.7, as did Ge₂Sb₂Te₅, the best-measured film, while one laboratory's films and two Te-rich glasses mostly read high. It followed the changes among bulk Ge–Ga–Se glasses, but among like tellurides it did worse than assuming none. Other temperatures are unchecked, and many such glasses soften or crystallise below 600 K.", "at_300_k_w_per_m_k": 0.181, "along_x_y_and_z_at_300_k_w_per_m_k": [0.184, 0.188, 0.172], "by_temperature_w_per_m_k": {"100 K": 0.165, "150 K": 0.174, "200 K": 0.178, "250 K": 0.18, "300 K": 0.181, "400 K": 0.182, "500 K": 0.183, "600 K": 0.183}}, "run_times": ["r²SCAN+rVV10 relaxation, perturbation theory and Allen–Feldman sums in our DFT code (100 atoms): 3,618 s on 16 vCPUs (AMD EPYC)."]}